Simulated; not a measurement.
{"formula": "CoNi6Pt5", "space_group": "Immm", "property": "electric field gradients and quadrupole couplings", "method": {"name": "r²SCAN", "program": "our DFT code", "known_error": "These runs use our DFT code's usual PAW data, as the ground state did."}, "notes": ["The gradients are for atoms at rest. Vzz is the tensor's principal value of largest size. A coupling is the size of eQVzz/h, for the isotope's tabulated quadrupole moment Q (Stone, IAEA, INDC(NDS)-0833, 2021). A site's number counts its element's sites in the structure's order.", "Spin–orbit coupling is left out, which can move the gradients at and beside Pt. In our tests it moved some heavy elements' by next to nothing, and Bi's in Bi₂Se₃ by over half.", "The gradients are those of the magnetic state, whose order, uneven filling of the orbitals or slight distortion can give a site a gradient or an asymmetry that the structure's symmetry forbids. Where it makes a site's atoms differ, the largest is given. An NQR line leaves out the hyperfine field of that order, which would split it.", "The remaining notes are on the crystal's structure and ground state.", "r²SCAN puts the magnetic metals Cr, Fe and Co too low in energy beside many of their compounds, so one that has been made can seem unstable, most of all where that element is among its competing phases.", "r²SCAN can give a metal moments that are too large, or that the real one lacks, and can choose the wrong order."], "caution": "Some of these results are doubtful; see the notes after them.", "structure": {"cell": {"a": 3.761, "b": 7.208, "c": 11.299}, "sites": [["Co", "2a", 0, 0, 0], ["Ni", "4h", 0, 0.254, 0.5], ["Ni", "8l", 0, 0.2472, 0.1643], ["Pt", "2d", 0.5, 0, 0.5], ["Pt", "4i", 0, 0, 0.3322], ["Pt", "4j", 0.5, 0, 0.1594]], "relaxed_in": "r²SCAN", "starting_structure": "a calculated one from the Alexandria database"}, "values": {"sites": {"Co": {"Vzz_1e21_V_per_m2": -2.34, "asymmetry": 0.98, "isotope": "59Co", "quadrupole_coupling_size_MHz": 23.7, "highest_NQR_line_MHz": 4.56}, "Ni1": {"Vzz_1e21_V_per_m2": -1.5, "asymmetry": 0.49, "isotope": "61Ni", "quadrupole_coupling_size_MHz": 5.89, "highest_NQR_line_MHz": 3.06}, "Ni2": {"Vzz_1e21_V_per_m2": 1.1, "asymmetry": 0.93, "isotope": "61Ni", "quadrupole_coupling_size_MHz": 4.3, "highest_NQR_line_MHz": 2.44}, "Pt1": {"Vzz_1e21_V_per_m2": 5.6, "asymmetry": 0.51, "Vzz_axis": "along b"}, "Pt2": {"Vzz_1e21_V_per_m2": 6.28, "asymmetry": 0.36, "Vzz_axis": "along b"}, "Pt3": {"Vzz_1e21_V_per_m2": 3.92, "asymmetry": 0.46, "Vzz_axis": "along b"}}}, "ground_state": {"method": "r²SCAN", "program": "our DFT code", "energy_above_hull_meV_per_atom": 17, "magnetic_order": "ferromagnetic"}, "notes_on_the_results": {"notes": ["By Löwdin's projections in our DFT code, Pt1's d orbitals hold 9.02 electrons, and dxy + dx²−y² − (dxz + dyz)/2 − dz² is −0.09, with z along the axis of Vzz; Pt2's d orbitals hold 9.04 electrons, and dxy + dx²−y² − (dxz + dyz)/2 − dz² is −0.07, with z along the axis of Vzz; Pt3's d orbitals hold 9.05 electrons, and dxy + dx²−y² − (dxz + dyz)/2 − dz² is −0.05, with z along the axis of Vzz. These counts move charge from anions to cations, so they compare only between sites with like neighbours, and to about 0.03 electron. A positive imbalance makes Vzz more positive, but uneven p orbitals, which aren't counted, often outweigh it.", "The gradient at Pt1, Pt2 and Pt3 is what is left of large parts that cancel.", "The gradient at Ni1 and Ni2 is less sure than the known error says. In our repeats of gradients over 0.3 × 10²¹ V/m² that passed our other checks, our DFT code's and VASP's sizes differed by over a quarter at 17 of 48 sites of Ni, against 4% of the sites of most other elements.", "At Co, Ni1 and Ni2, a coarser mesh of k-points may change the gradient by up to a quarter, or by 0.04 × 10²¹ V/m² where it is small.", "We haven't compared a gradient at Pt1, Pt2 and Pt3 with measurement, so the known error doesn't cover it.", "Where the asymmetry is near 1, Vzz's sign and axis say little."]}, "run_times": {"this_property": ["Our DFT code, r²SCAN single point with electric field gradients (12 atoms, 1,152 k-points, spin-polarised): 2.9 min on 16 vCPUs (Intel Xeon).", "Our DFT code, r²SCAN single point with electric field gradients on a coarser k-mesh as a check (12 atoms, 675 k-points, spin-polarised): 5.7 min on 16 vCPUs (Intel Xeon).", "Our DFT code, r²SCAN single point (12 atoms, 675 k-points, spin-polarised): 98 s on 16 vCPUs (AMD EPYC).", "Together these used 2.7 vCPU-hours."]}}